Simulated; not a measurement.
{"formula": "Tl4Ta2S11", "space_group": "P-1", "property": "effective masses", "method": {"name": "r²SCAN+rVV10 without spin–orbit coupling or phonons, as the bare bands' conductivity masses, averaged over each edge's carriers at 300 K", "program": "The DFT code and BoltzTraP2 26.3.1"}, "notes": ["A carrier's mass is the harmonic mean over directions.", "The distance to the next band is the least at one k-point, among the states within 0.1 eV of the edge.", "Spin–orbit coupling on its heavy atoms can change the masses markedly.", "Coordinates of k are in the reciprocal axes of the conventional cell.", "The remaining notes are on the crystal's structure and ground state.", "The gap in r²SCAN+rVV10 is typically 20 to 30% too narrow, by our tests."], "caution": "Some of these results are doubtful; see the notes after them.", "structure": {"cell": {"a": 7.716, "b": 8.872, "c": 13.251, "alpha": 73.02, "beta": 88.76, "gamma": 85.9}, "sites": [["Tl", "2i", 0.0035, 0.278, 0.3834], ["Tl", "2i", 0.2494, 0.5902, 0.9169], ["Tl", "2i", 0.2819, 0.0278, 0.9316], ["Tl", "2i", 0.4347, 0.2391, 0.522], ["Ta", "2i", 0.1644, 0.8887, 0.3105], ["Ta", "2i", 0.3824, 0.631, 0.198], ["S", "2i", 0.0295, 0.3208, 0.616], ["S", "2i", 0.0966, 0.9337, 0.7484], ["S", "2i", 0.1028, 0.5589, 0.1532], ["S", "2i", 0.1081, 0.8003, 0.1318], ["S", "2i", 0.1322, 0.1381, 0.1693], ["S", "2i", 0.2296, 0.9593, 0.4571], ["S", "2i", 0.2307, 0.5989, 0.3903], ["S", "2i", 0.3826, 0.5156, 0.685], ["S", "2i", 0.4583, 0.3467, 0.257], ["S", "2i", 0.4666, 0.8675, 0.2465], ["S", "2i", 0.4813, 0.2994, 0.9636]], "relaxed_in": "r²SCAN+rVV10", "starting_structure": "a measured one from the Crystallography Open Database"}, "values": {"electron_mass_mₑ": 3.9, "electron_masses_by_direction_mₑ": {"at 5° from c": 2.7, "at 12° from a": 4.0, "at 12° from the normal to the ac plane": 7.0}, "electron_density_of_states_mass_mₑ": 5.8, "effective_density_of_conduction_states_at_300_K_per_cm3": 3.5e+20, "conduction_bottom_at": "zone-boundary point k = (0, 0, 0.5)", "distance_to_the_next_conduction_band_eV": 0.01, "hole_mass_mₑ": 1.8, "hole_masses_by_direction_mₑ": {"at 7° from [11−1]": 0.98, "at 11° from [111]": 2.1, "at 7° from [1−10]": 5.8}, "hole_density_of_states_mass_mₑ": 3.0, "effective_density_of_valence_states_at_300_K_per_cm3": 1.3e+20, "valence_top_at": "near k = (−0.16, 0.21, 0.04)", "distance_to_the_next_valence_band_eV": 0.04}, "ground_state": {"method": "r²SCAN+rVV10", "program": "dft", "energy_above_hull_meV_per_atom": 0, "magnetic_order": "none"}, "notes_on_the_results": {"notes": ["HSE06 puts the valence top at Γ, so the holes' masses may differ from these."], "on_the_method": {"known_error": "We have no test on bands as narrow as its electrons', whose masses depend strongly on the functional, and whose real carriers often hop as small polarons, while in our tests the holes' masses of nine semiconductors were 13% off HSE06's."}}, "run_times": {"this_property": ["r²SCAN+rVV10 single point with band energies, 7 runs (34 atoms, 18 k-points): from 13 s (bands at 2 k-points) to 2.6 min (bands at 320 k-points) on 16 vCPUs, summing to 8.3 min.", "BoltzTraP2, band interpolation and Boltzmann transport (34 atoms, 11 bands, 551 irreducible k-points): 19 s on 4 vCPUs (AMD EPYC).", "Together these used 2.2 vCPU-hours."]}}